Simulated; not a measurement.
{"formula": "Rb3GdF6", "space_group": "C2/m", "property": "refractive index and optical absorption", "method": {"name": "r²SCAN by independent particles, moved to HSE06's gap, without excitons, local fields, phonons or spin–orbit coupling", "program": "dft", "known_error": "We have no test on magnets, and in our tests on 54 other crystals with direct gaps over 1.2 eV, it missed the refractive index measured below the gap by 3% on average."}, "notes": ["In a magnet one shift for all transitions is crude, and those within an ion's own shell, which colour many such crystals, are missing. r²SCAN misplaces the f levels of Gd, so the transitions from or to them are unreliable.", "The onsets rest on HSE06's gap, which is too narrow in such halides, and leave out excitons, which lower a real edge and so take back part of that error. In our tests on five, that gap lay from 1.5 eV under the measured edge of absorption to 0.3 above it.", "The remaining notes are on the crystal's structure and ground state.", "The gap of a halide in r²SCAN is typically 25 to 35% too narrow, by our tests.", "r²SCAN can choose the wrong magnetic order, or give one to a crystal that really has none."], "caution": "The crystal's structure or ground state is in some doubt; see the notes after the results.", "structure": {"cell": {"a": 11.447, "b": 6.668, "c": 6.787, "beta": 124}, "sites": [["Rb", "2a", 0, 0, 0], ["Rb", "4i", 0.2458, 0, 0.7246], ["Gd", "2d", 0, 0.5, 0.5], ["F", "4i", 0.2851, 0, 0.1671], ["F", "8j", 0.0697, 0.2684, 0.3522]], "relaxed_in": "r²SCAN", "starting_structure": "a calculated one from the Open Quantum Materials Database"}, "values": {"refractive_index_at_long_wavelengths": 1.42, "electronic_permittivity": 2.01, "refractive_index_at_589_nm": 1.42, "birefringence_at_long_wavelengths": 0.003, "birefringence_at_589_nm": 0.004, "abbe_number": 98, "onset_of_direct_absorption_at_1_per_μm_eV": 8.28, "onset_above_band_gap_eV": 0.44, "onset_of_direct_absorption_at_10_per_μm_eV": 9.15, "direct_absorption_at_589_nm_per_μm": 0, "efficiency_of_an_ideal_solar_cell_0.5_μm_thick_by_direct_absorption_percent": 0.0}, "ground_state": {"method": "r²SCAN", "program": "dft", "energy_above_hull_meV_per_atom": 30, "magnetic_order": "ferromagnetic", "kind_of_order_is_decided_in_this_method": false}, "notes_on_the_results": {"notes": ["Every transition is moved up by 1.81 eV, which makes the least direct gap 7.85 eV, as in HSE06. That is also its band gap, to within 0.02 eV.", "The transition across r²SCAN's least direct gap, at Γ, is weak: its Kane energy 2|p|²/m is 0.69 eV, as a mean over polarisations. That is summed over the 2 transitions within about 0.03 eV of the lowest. The first transition at that point whose mean Kane energy is 1 eV or more lies 1.15 eV higher.", "Direct absorption that is under 1 per μm, but can still matter in a thick piece, begins at the least direct gap of 7.85 eV.", "Some polarisation reaches 1 per μm at 8.13 eV, and at 8.90 eV all of them do, a spread of 0.77 eV. The first polarisation lies at 21° from a and the last along b, 90° apart.", "Up to 15 eV, the mean ε₂, smoothed by 0.1 eV, has peaks of 1.7 at 10.4 eV, 1.4 at 11.4 eV, 1.9 at 12.1 eV and 1.4 at 13.6 eV.", "The remaining notes are on the crystal's structure and ground state.", "Another structure of this formula, one built by analogy in space group P2_1/c, lies 8 meV per atom below the crystal.", "The magnetic order is undecided, since the lowest states are too close to rank with confidence."]}, "run_times": {"this_property": ["HSE06 single point with band energies (10 atoms, 3×3×3 k-mesh, bands at 5 k-points, spin-polarised): 32 s on 16 vCPUs (Intel Xeon).", "r²SCAN single point with independent-particle optics (10 atoms, 192 k-points, 96-point k-mesh for the optics, 104 bands, k·p interpolation between the k-points, spin-polarised): 41 s on 16 vCPUs (Intel Xeon).", "r²SCAN single point with independent-particle optics (10 atoms, 192 k-points, 1 k-point for the optics, 39 empty bands, spin-polarised): 43 s on 16 vCPUs (Intel Xeon).", "Together these used 31 vCPU-minutes."]}}